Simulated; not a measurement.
{"formula": "BaAg2As2", "space_group": "P4/mmm", "property": "relaxed structure and formation energy", "method": {"name": "r²SCAN", "program": "dft", "known_error": "On compounds other than oxides and halides in our tests, it missed measured formation enthalpies by 0.06 eV per atom and volumes by 1.6% on average. Its competing phases and elements may have used any of our builds. Put on one zero, their energies agreed within 0.13 meV per atom in nine of ten, but about one magnetic run in fifty ended in another state."}, "notes": ["A learned potential took the relaxation's first steps, and DFT finished it. No distortion of lower symmetry was looked for, except any that an order of spins or orbitals brings, so the crystal may be unstable against one.", "The hull is built from a list of measured and predicted phases of these elements, in the same method. Most of those were relaxed by a learned potential and then loosely by DFT, which in a few left the potential's cell as it was.", "In our tests the cohesive energies of 22 transition metals missed by 0.4 eV per atom on average, and a compound carries its elements' errors in proportion.", "The states at the Fermi level are averaged over about 0.1 eV.", "The formation energy is relative to bcc Ba, fcc Ag and black As (not its usual form)."], "structure": {"cell": {"a": 4.396, "c": 6.167}, "sites": [["Ba", "1a", 0, 0, 0], ["Ag", "2e", 0, 0.5, 0.5], ["As", "2h", 0.5, 0.5, 0.2313]], "relaxed_in": "r²SCAN", "before_relaxation": {"source": "a calculated one from the Alexandria database", "space_group": "P4/mmm", "cell": {"a": 4.479, "c": 6.046}, "sites": [["Ba", "1a", 0, 0, 0], ["Ag", "2e", 0, 0.5, 0.5], ["As", "2h", 0.5, 0.5, 0.2215]]}}, "values": {"formation_energy_eV_per_atom": -0.538, "energy_above_hull_meV_per_atom": 58, "cohesive_energy_eV_per_atom": 3.24, "band_gap_eV": 0.0, "states_at_fermi_level_per_eV_per_atom": 0.3, "unenhanced_sommerfeld_coefficient_mJ_per_K2_per_mol_of_atoms": 0.7, "density_g_per_cm3": 7.01, "volume_Å3_per_atom": 23.83, "magnetic_order": "none", "dimensions_of_bonding": 3, "is_polar": false, "nearest_neighbours_Å": {"Ag–As": 2.75, "Ba–As": 3.42}, "neighbours": {"Ba": "8 As at 3.42 Å", "Ag": "4 As at 2.75 Å and 4 Ag at 3.11 Å", "As": "4 Ag at 2.75 Å, 1 As at 2.85 Å and 4 Ba at 3.42 Å"}, "shortest_distances_of_other_pairs_Å": {"Ba–Ag": 3.79}, "lowest_mixture_of_other_formulas": [{"formula": "BaAs3", "space_group": "C2/m", "share_of_atoms": 0.4, "formation_energy_eV_per_atom": -0.78, "structure_is_from": "the Materials Project"}, {"formula": "BaAgAs", "space_group": "P6_3/mmc", "share_of_atoms": 0.3, "formation_energy_eV_per_atom": -0.946, "structure_is_from": "the Materials Project"}, {"formula": "Ag", "share_of_atoms": 0.3}], "energy_above_that_mixture_meV_per_atom": 58}, "measured": ["Measured on BaAg2As2 (I4/mmm): volume 23.02 Å³/atom (295 K, diffraction)."], "notes_on_the_results": {"notes": ["Through its 8 As, Ba shares faces with 4 Ba, edges with 4 Ba and 8 Ag, and corners with 16 Ag. Through its 4 As, Ag shares edges with 4 Ba and 6 Ag, and corners with 8 Ba.", "Another structure of this formula, a measured one (COD 1562922) in space group I4/mmm, lies 41 meV per atom below the crystal. That structure has a formation energy of −0.579 eV per atom and 23.5 Å³ per atom, and is listed with 5 atoms in its primitive cell. On its own mesh of k-points, that structure's gap is zero in r²SCAN.", "No lower state came from starting with parallel spins.", "Its electrons could fill whole bands, but these overlap the next by at least 1.78 eV."]}, "run_times": {"relaxation_and_ground_state": ["The learned potential PET-MAD, first guess at the structure, which DFT may not use (5 atoms): 13 s on 4 vCPUs (AMD EPYC).", "r²SCAN single point, 5 runs (5 atoms): from 7 s (256 k-points, light settings) to 15 s (256 k-points, spin-polarised, light settings) on 4 vCPUs (Intel Xeon), summing to 62 s.", "r²SCAN relaxation (5 atoms, 288 k-points, 4 steps): 15 s on 4 vCPUs (Intel Xeon).", "r²SCAN single point with band energies (5 atoms, 392 k-points, bands at 186 k-points): 8 s on 4 vCPUs (AMD EPYC).", "Together these used 6.5 vCPU-minutes."]}}